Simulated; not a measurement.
{"formula": "KSrNpBr6", "space_group": "P-31c", "property": "effective masses", "method": {"name": "r²SCAN+rVV10 without spin–orbit coupling or phonons, as the bare bands' conductivity masses, averaged over each edge's carriers at 300 K", "program": "The DFT code and BoltzTraP2 26.3.1"}, "notes": ["A carrier's mass is the harmonic mean over directions.", "The distance to the next band is the least at one k-point, among the states within 0.1 eV of the edge.", "The masses are averaged over magnetic domains.", "The moments are held in their order, which a real crystal may have lost at 300 K. Another order, even of nearly the same energy, can halve or double a heavy mass.", "Values are capped at 50 mₑ. A heavier mass is only rough, and the interpolation's noise can make it far too light.", "In reality an actinide's 5f bands are much changed by spin–orbit coupling and by correlation, which are left out, so the figures for any edge that is made of them are only a rough guide.", "The remaining notes are on the crystal's structure and ground state.", "A partly filled 5f shell has several states in r²SCAN, and a calculation can end in one that is up to 0.1 eV per atom above the lowest, with another gap and another ranking of the magnetic orders.", "The ground state's moments on neptunium are the spins alone, without the orbital moments that spin–orbit coupling brings. The real moments on neptunium, and their order, may be quite different, or they may vanish.", "r²SCAN puts the filled 5f levels of neptunium too high and the empty ones too low, so the real gap may be much wider than r²SCAN's, as it was by 1.5 to 2 eV in our tests of three dioxides.", "r²SCAN+rVV10 can choose the wrong magnetic order, or give one to a crystal that really has none."], "caution": "Some of these results are doubtful; see the notes after them.", "structure": {"cell": {"a": 7.71, "c": 13.308}, "sites": [["K", "2b", 0, 0, 0], ["Sr", "2c", "1/3", "2/3", 0.25], ["Np", "2d", "2/3", "1/3", 0.25], ["Br", "12i", 0.0134, 0.3672, 0.6268]], "relaxed_in": "r²SCAN+rVV10", "starting_structure": "a calculated one from the Alexandria database"}, "values": {"electron_mass_mₑ": "over 50", "electron_masses_by_direction_mₑ": {"in the ab plane": "over 50", "along c": "over 50"}, "electron_density_of_states_mass_mₑ": 22, "effective_density_of_conduction_states_at_300_K_per_cm3": 2.5e+21, "distance_to_the_next_conduction_band_of_its_spin_eV": 0.0, "hole_mass_mₑ": "over 50", "hole_masses_by_direction_mₑ": {"in the ab plane": "over 50", "along c": "over 50"}, "hole_density_of_states_mass_mₑ": 16, "effective_density_of_valence_states_at_300_K_per_cm3": 1.6e+21, "distance_to_the_next_valence_band_of_its_spin_eV": 0.0}, "ground_state": {"method": "r²SCAN+rVV10", "program": "dft", "energy_above_hull_meV_per_atom": 65, "magnetic_order": "antiferromagnetic"}, "notes_on_the_results": {"notes": ["Electrons: 550 mₑ in the ab plane and 3000 along c, with a harmonic mean of 750. Their density-of-states mass, with all bands and valleys, is 21.7 mₑ. Two bands of one spin meet at the edge, to within 5 meV.", "Holes: 80 mₑ in the ab plane and 690 along c, with a harmonic mean of 110. Their density-of-states mass, with all bands and valleys, is 15.7 mₑ. At the edge's own wavevector, the next band of its spin lies 0.02 eV lower. Among the states within 0.1 eV of the edge, that vertical distance falls to zero.", "The gap of these bands, 1.95 eV, is well under HSE06's, 3.80, so their edges may be other states than the real ones, or have other shapes.", "The magnetic cell is twice as large as the crystal's primitive cell. That folds the bands, so the next band can be the same one, brought from another wavevector.", "A check of the slopes at some points suggests that the interpolation makes the electrons about 8% too heavy.", "The remaining notes are on the crystal's structure and ground state.", "In its magnetic order, a distortion strains the crystal by up to 0.5% and shifts atoms by up to 0.02 Å, which is averaged out in the structure that is given."], "on_the_method": {"known_error": "We have no test on magnets or on bands as narrow as its electrons' and holes', whose masses depend strongly on the functional, and whose real carriers often hop as small polarons."}}, "run_times": {"this_property": ["r²SCAN+rVV10 single point with band energies, 6 runs (36 atoms, 45 k-points, spin-polarised): from 9.4 min (bands at 20 k-points) to 37 min (bands at 160 k-points) on 16 vCPUs, summing to 2.4 h.", "BoltzTraP2, band interpolation and Boltzmann transport (36 atoms, 28 bands, 20 irreducible k-points): 3 s on 4 vCPUs (AMD EPYC).", "Together these used 38 vCPU-hours."]}}